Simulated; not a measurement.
{"film": "amorphous In–Ga–Zn oxide (In:Ga:Zn = 1:1:2)", "defect": "one added H", "series": "Added H atoms in amorphous In–Ga–Zn oxide (In:Ga:Zn = 1:1:2), from site to site", "method": "Plane-wave PAW DFT in our DFT code, at the one k-point (¼, ¼, ¼) and at the film's own fixed lattice. r²SCAN found the structures, with the middle of a smooth cutoff at 330 eV in the searches and then at 540 eV. HSE06, DD-PBE0 and HISS are single points at those structures, at 510 eV. DD-PBE0 has 1/ε∞ = 0.28 of exact exchange, by the film's calculated ε∞, and HISS is a double range-separated hybrid. An even number of electrons was relaxed without spin, and then tested for a lower magnetic state in r²SCAN, but in the hybrids only at saddles with a narrow gap. \"HSE06, relaxed\" is no single point, but has each structure converged again in HSE06. At each charge DFT relaxed starting structures about the site, and for a full shell that stayed there a learned potential proposed more. The lowest form at the site was taken, which needn't be the lowest in the cell. Where hops were searched, it then settled, step by step, into any lower minimum that it reaches with its electrons kept, either over less than 0.2 eV or, if that minimum is no hop away, by a way no higher than its lowest hop. Values are for the settled form unless they say otherwise. H was searched throughout one sphere, of radius 3.5 Å about an O, so its forms lie at different places. At +1 it's a hydroxyl. At −1 it was searched as H⁻ on metal, and separately as a hydroxyl beside two electrons that metals trap within 4.2 Å of the H, and a level takes the lower of those in each method unless it says otherwise. That second search mostly began by drawing two metals together as the O between them made way. It had no learned potential, hops or settling, so how fast its form arises is unknown, and charge 0 wasn't started from it. A formation energy has the Fermi level at the conduction edge, counts O from ½O₂ and H from ½H₂ at rest, and has Kumagai and Oba's correction for a charge's images. A level (q/q′) is the Fermi level at which those charges tie. Levels are counted from the same method's conduction edge in the perfect cell, with its atoms at rest, so a negative one is in the gap and a positive one in the band. That edge is at Γ, from a 2×2×2 mesh. Electrons that spread over more than a quarter of the atoms are the band's, and give no value. Atoms' shares and charges, lengths and harmonic wavenumbers are r²SCAN's. A free energy adds the ideal gas and three modes for each atom that comes or goes, and no other change in the film's vibrations or edges. To see whether the glass itself had relaxed, each full shell's form was undone, with any missing O put back in the best of up to 25 holes. A form one hop away wasn't, and may include such a gain. It's the end of one of the lowest few hops, and others may end lower. In, Ga and Zn count as bonded to O within 2.65, 2.35 and 2.5 Å, and to H within 2.45, 2.2 and 2.25. A bond to O is broken or made if it passes that by 0.15 Å on both sides. Coordinates are in Å from the O, the vacant site, the H or the middle of two H.", "film's_making": "The film is modelled by 8 cubic, periodic and stoichiometric cells of 162 atoms, with no surface and no hydrogen of their own. A learned potential cooled each from a melt, at 30 K/ps from 1,900 to 700 K, at no pressure. Most compositions were cooled more slowly, but those like this one then tend to crystallise. r²SCAN relaxed the cells to zero pressure, though a cube keeps a shear stress of about 1 GPa, and aged them: it put a vacancy (neutral, and +2) or a proton at each O, or a hydride beside each metal atom, relaxed, undid that and relaxed again, and kept any form that was over 0.04 eV lower with no O–O or metal–metal bond. A wider search can still find lower ones. A sputtered or ALD film isn't made so, and its structure may differ.", "known_errors": "At 34 sites r²SCAN's search was repeated with twice the effort and another seed. Of their 60 forms, 49 kept their energy within 0.05 eV. Seven came out lower, by up to 0.4 eV (about 30% of r²SCAN's gap), and four higher, by up to 0.75. Forms in five compositions were relaxed again in cells eight times as large, in r²SCAN at the lower cutoff and with no new search. Some bare vacancies then gave their electrons to the band, and fell by 0.4 to 1.5 eV (30% of r²SCAN's gap or more), so the small cell can hold forms that a film wouldn't. They were all three neutral ones whose filled level lay within 0.3 eV of the conduction edge, three of 13 from there to 0.7, and seven of nine at +1 within 0.6, but none of 13 deeper forms. With electrons kept at the defect, 39 levels moved by 0.05 eV (root mean square; 4% of that gap), and 81 formation energies by 0.06, but 20 others, in which more than five atoms move over 0.5 Å, by 0.18 (15%). At the same structures, 16 r²SCAN levels differed in VASP by 0.04 eV, and 40 formation energies by 0.07 (root mean squares; 3 and 5% of the gap). From each method's conduction edge, 29 levels lay on average 0.57 eV higher in r²SCAN than in the RPA with G₀W₀'s edge, and 0.40 higher in HSE06 (19 and 14% of G₀W₀'s gap). DD-PBE0's and HISS's differed from the RPA's by 2 and 5% of it (root mean squares), though their gaps are 17% wider. Those tests were made before the hydroxyl was searched at −1. With about twice the starts its energy stayed within 0.05 eV at 17 of 24 sites, fell at six, by up to 0.3 eV (about 25% of r²SCAN's gap), and rose at one, by 0.4. A site then also starts from the whole cell's other minima, which lowered about one in eight, by a median of 0.3 eV and up to 1.2. Others may be missed by as much. In cells eight times as large, 20 forms with two electrons trapped beside one H were relaxed again too. Five of the nine whose filled level lay over r²SCAN's conduction edge or within 0.3 eV of it gave them to the band, but none of 11 deeper ones. With their electrons kept, their levels moved by 0.05 eV (root mean square; 3% of r²SCAN's gap). With the hydroxyl, 13 r²SCAN levels differed in VASP by 0.02 eV (2% of the gap), and 11 lay on average 0.57 eV over the RPA's, HSE06's 0.36 over, DD-PBE0's 0.04 under and HISS's 0.06 over (19, 12, 1 and 2% of G₀W₀'s gap). The correction for images puts its whole charge at the H, which by a model of two point charges lowers its level by about 0.02 eV.", "lab_check": "We found no measured thermodynamic level or formation energy of this defect in an amorphous film, so those and their trends with composition are unchecked. r²SCAN and HSE06 make H a shallow donor in crystalline ZnO, In₂O₃ and β-Ga₂O₃, as H or muonium is observed to be, while DD-PBE0 and HISS put its (+1/−1) level 0.3 eV under β-Ga₂O₃'s conduction edge. In dense amorphous InGaZnO₄ each method makes the lowest H⁺ stabler than the lowest H⁻ up to the conduction edge, in all eight cells, and in HSE06 no neutral atom was stable at any of 58 sites, as measured carriers and muons imply. A hydroxyl beside two trapped electrons, which was searched after that check, is stabler than the cell's lowest H⁺ at the edge in one of them in DD-PBE0 and HISS, and in none in r²SCAN or HSE06. With no bar set, H⁻'s filled level there (at the 50 or so sites where it stood out from the valence band) was on average 27% shallower in HSE06 than a measured state that grows with H but may be OH's, and 3 to 6% deeper in HISS and DD-PBE0. Five of hydrogen's harmonic wavenumbers in crystalline ZnO and In₂O₃ were 5.3% from measured ones in r²SCAN (root mean square, with the stretches' anharmonicity taken out), which just misses our bar of 5%. HSE06's gap of amorphous InGaZnO₄ is 21% under measured ones, and DD-PBE0's and HISS's are 8 to 9% over.", "cell": {"atoms": "In18 Ga18 Zn36 O90", "side_Å": 12.61, "film's_density_g/cm³": 5.67}, "site": "cell 3, site 87, an O that was chosen at random, apart from its cell's others", "cell's_gap_eV": {"r²SCAN": 1.29, "HSE06": 2.4, "DD-PBE0": 3.38, "HISS": 3.33, "HSE06, relaxed": 2.46}, "calculated_static_permittivity_in_the_correction": 11.5, "charges": [{"charge": "+1", "starting_structures": "55, of which 13 went to another place or bonding", "hydrogen_is": "a hydroxyl", "hydrogen": [{"nearest_O_Å": 0.981, "next_O_Å": 1.9, "between_those_O_Å": 2.82, "nearest_O's_metals": "Ga at 1.95 Å (4 O), Zn at 2.01 Å (4 O), In at 2.35 Å (5 O)", "Bader_charge_e": 0.61}], "from_the_chosen_site_Å": 3.21, "film's_change": {"furthest_move": "O by 0.27 Å"}, "atoms_within_3.5_Å_xyz": "H 0.00 0.00 0.00; O -0.70 0.63 0.29; O 1.77 -0.55 -0.42; Ga -1.70 1.23 -1.28; O -0.26 0.69 -2.43; Zn 1.62 1.04 -1.70; Zn -2.06 -0.10 1.57; Ga 2.12 -0.77 1.40; In 0.55 2.35 1.28; O 1.70 0.85 2.13; O 1.16 2.65 -0.71; Zn -1.08 -1.07 -2.62; O 1.13 -2.10 2.19; O -2.77 -1.74 0.81; Ga 2.29 -2.12 -1.27; O -2.86 -0.08 -1.82; O 0.83 -2.37 -2.37; O -1.16 -0.23 3.28", "H's_wavenumbers_cm⁻¹": [3415, 1047, 878], "formation_energy_eV": {"r²SCAN": -0.92, "HSE06": -0.74, "DD-PBE0": -0.35, "HISS": -0.47, "HSE06, relaxed": -0.68}, "of_which_the_images'_correction_in_r²SCAN_eV": 0.12, "to_add_for_a_free_energy_eV": {"for its H, against 0.05 bar of H₂": {"100 °C": 0.45, "250 °C": 0.57}}}, {"charge": "0", "searched_without": "any start from the hydroxyl beside trapped electrons, which with one electron may be a form too, and the lowest", "starting_structures": "2, of which 1 gave electrons to the conduction band", "hydrogen_is": "H on metal", "hydrogen": [{"nearest_O_Å": 2.141, "its_metals": "Zn at 1.78 Å (5 O)", "Bader_charge_e": -0.06}], "from_the_chosen_site_Å": 2.09, "film's_change": {"furthest_move": "O by 0.12 Å"}, "formation_energy_eV": {"r²SCAN": 2.12, "HSE06": 2.35, "DD-PBE0": 2.36, "HISS": 2.39}}, {"charge": "−1", "searched_as": "H⁻ on metal", "starting_structures": "45, of which 8 went to another place or bonding and 2 gave electrons to the conduction band", "hydrogen_is": "H on metal", "hydrogen": [{"nearest_O_Å": 2.484, "its_metals": "Zn at 1.82 Å (5 O), In at 1.93 Å (4 O)", "Bader_charge_e": -0.43}], "from_the_chosen_site_Å": 2.29, "film's_change": {"furthest_move": "O by 0.63 Å", "move_over_0.5_Å": "1 O", "bonds_made": "1 In–O"}, "atoms_within_3.5_Å_xyz": "H 0.00 0.00 0.00; Zn 1.55 0.96 0.01; In 0.34 -1.90 -0.12; O 2.11 -0.90 -0.96; O 1.08 0.54 2.19; O -1.79 1.04 -1.57; O -0.99 -2.12 1.54; Zn 0.28 -1.09 2.63; O -1.07 -2.18 -1.64; O 1.14 2.20 -1.57; Ga -1.81 -0.65 -2.31; Zn 1.49 -0.71 -2.74; Zn -3.05 0.99 -0.02; Ga -0.62 2.28 -2.24; O -1.64 2.38 1.62", "H's_wavenumbers_cm⁻¹": [1152, 1014, 718], "highest_filled_Kohn–Sham_level_with_over_8%_on_H,_where_near_or_over_the_valence_edge_eV": {"r²SCAN": -0.74, "HSE06": -1.61, "DD-PBE0": -2.55, "HISS": -2.36, "HSE06, relaxed": -1.66}, "formation_energy_eV": {"r²SCAN": 1.7, "HSE06": 1.59, "DD-PBE0": 1.17, "HISS": 1.24, "HSE06, relaxed": 1.56}, "of_which_the_images'_correction_in_r²SCAN_eV": 0.12, "a_lower_form_one_hop_away": {"hop": "from H on metal to a hydroxyl", "barrier_in_r²SCAN_eV": 0.6, "formation_energy_eV": {"r²SCAN": 1.44, "HSE06": 1.33, "DD-PBE0": 0.99, "HISS": 1.26, "HSE06, relaxed": 1.25}}, "to_add_for_a_free_energy_eV": {"for its H, against 0.05 bar of H₂": {"100 °C": 0.29, "250 °C": 0.42}}}, {"charge": "−1", "searched_as": "a hydroxyl beside two trapped electrons", "starting_structures": "95, of which 51 gave electrons to the conduction band, 10 went to another place or bonding and 6 trapped their charge elsewhere in the film", "hydrogen_is": "a hydroxyl", "hydrogen": [{"nearest_O_Å": 0.972, "next_O_Å": 2.28, "between_those_O_Å": 2.74, "nearest_O's_metals": "Zn at 2.05 Å (5 O), In at 2.24 Å (6 O), Zn at 2.24 Å (4 O)", "Bader_charge_e": 0.57}], "trapped_electrons": {"of_the_highest_filled_level": "In with 4 O has 20% (and gains 0.67 e), Zn with 4 O has 17% (and gains 0.33 e)", "closest_of_those_metals": "In–Zn at 2.72 Å, against 3.36 in the perfect film"}, "from_the_chosen_site_Å": 2.33, "film's_change": {"furthest_move": "O by 1.18 Å", "move_over_0.5_Å": "4 O", "bonds_broken": "2 In–O", "bonds_made": "1 In–O and 1 Zn–O"}, "atoms_within_3.5_Å_xyz": "H 0.00 0.00 0.00; O 0.85 -0.13 0.45; O -1.04 1.78 0.97; O -0.92 0.09 -2.09; Zn 2.35 0.26 -0.89; In 0.94 1.66 1.79; Zn -2.51 0.12 -0.80; Zn 1.19 -1.76 1.94; O -2.77 -0.37 1.10; O -0.16 -2.90 0.85; Zn -1.71 -1.89 1.63; Zn -1.49 2.74 -0.66; In 1.08 -2.96 -0.76; Ga 0.02 1.43 -2.97; O 2.42 -1.65 -1.63; O 1.84 1.39 -2.45; O 2.68 2.06 0.34; O -0.43 -1.50 3.12", "H's_wavenumbers_cm⁻¹": [3639, 780, 693], "trapped_electrons'_Kohn–Sham_level_eV": {"r²SCAN": -0.11, "HSE06": -0.64, "DD-PBE0": -1.49, "HISS": -1.08, "HSE06, relaxed": -0.76}, "formation_energy_eV": {"r²SCAN": 0.98, "HSE06": 0.8, "DD-PBE0": 0.42, "HISS": 0.63, "HSE06, relaxed": 0.76}, "of_which_the_images'_correction_in_r²SCAN_eV": 0.08, "to_add_for_a_free_energy_eV": {"for its H, against 0.05 bar of H₂": {"100 °C": 0.43}}, "relaxed_at_+1,_in_r²SCAN_at_the_lower_cutoff": {"over_the_form_given_at_+1_eV": 1.15, "film's_furthest_atom_from_its_first_place_Å": 0.74}}], "level_(+1/−1)_from_the_conduction_edge_eV": {"r²SCAN": 0.95, "HSE06": 0.77, "DD-PBE0": 0.38, "HISS": 0.55, "HSE06, relaxed": 0.72}, "that_level_with_each_form_at_−1_eV": {"searched as H⁻ on metal": {"r²SCAN": 1.31, "HSE06": 1.16, "DD-PBE0": 0.76, "HISS": 0.86, "HSE06, relaxed": 1.12}, "searched as a hydroxyl beside two trapped electrons": {"r²SCAN": 0.95, "HSE06": 0.77, "DD-PBE0": 0.38, "HISS": 0.55, "HSE06, relaxed": 0.72}}, "that_level_with_the_lower_forms_one_hop_away_eV": {"r²SCAN": 0.95, "HSE06": 0.77, "DD-PBE0": 0.38, "HISS": 0.55, "HSE06, relaxed": 0.72}, "stable_charge_at_the_conduction_edge,_before_any_hop": {"r²SCAN": "+1", "HSE06": "+1", "DD-PBE0": "+1", "HISS": "+1", "HSE06, relaxed": "+1"}, "those_methods_agree_on_it": true, "repeats": [{"method": "Exact exchange with RPA correlation in our DFT code, on r²SCAN's orbitals, with a screening cutoff of 200 eV and at the same k-point and structures. The program warns of so coarse a mesh, but in one InGaZnO₄ cell a 2×2×2 one moved a level and two barriers by under 0.01 eV (about 1% of a barrier). The gap and the edge are G₀W₀'s, on r²SCAN, with a 2×2×2 mesh and a screening cutoff of 100 eV, and the images' correction is r²SCAN's.", "cell's_gap_eV": 2.81, "level_(+1/−1)_with_the_first_form_at_−1,_from_the_conduction_edge_eV": 0.75}], "notes": ["At charge 0, in relaxed HSE06, the electrons lie in the conduction band, so there is no value.", "At charge 0, the program warns of gap_may_close in relaxed HSE06.", "At charge 0, relaxing in HSE06 led to another structure, with a move of 1.4 Å, so that has no value.", "In the second form at −1, in r²SCAN, the highest filled level lies over the conduction edge or within 0.3 eV of it, so in a larger cell the band may take its electrons.", "In the second form at −1, the film doesn't go back once the defect is undone, but in r²SCAN stays 0.07 eV over where it began."], "note_on_the_runs": "A run of rough relaxations has up to four, with the time of all and the steps of the longest.", "run_times": ["rough r²SCAN relaxations of a search, in our DFT code, 31 runs (162 to 163 atoms): 47 to 502 s each on 8 vCPUs (AMD EPYC).", "relaxations with a learned potential, and not DFT, 2 runs (163 atoms): 5 s each on one shared H100.", "r²SCAN relaxation and single point, in our DFT code, 6 runs (162 to 163 atoms): 172 to 435 s each on 8 vCPUs (AMD EPYC, Intel Xeon).", "single points in HSE06, DD-PBE0, HISS, with the search for lower states, in our DFT code, 4 runs (162 to 163 atoms): 36 to 69 s each on one H200.", "HSE06 relaxation and single point, in our DFT code, 4 runs (162 to 163 atoms): 20 to 63 s each on one H200.", "r²SCAN force constants by finite differences, in our DFT code, 3 runs (163 atoms): 210 to 499 s each on 8 vCPUs (AMD EPYC).", "the molecule H₂ in each method, in our DFT code (2 atoms): 43 s on one H200.", "rough r²SCAN relaxations of a search, in our DFT code, 26 runs (162 to 163 atoms): 95 to 2,630 s each on 4 vCPUs (AMD EPYC, Intel Xeon).", "single points in HSE06, DD-PBE0, HISS, with the search for lower states, in our DFT code (163 atoms): 41 s on one H100.", "HSE06 relaxation and single point, in our DFT code (163 atoms): 24 s on one H100.", "single point with r²SCAN, then GW, in our DFT code (162 atoms): 41 s on one H200.", "single point with r²SCAN, then the RPA, in our DFT code, 2 runs (163 atoms): 76 to 84 s each on one H200.", "single points in r²SCAN, HSE06, DD-PBE0, HISS, with the search for lower states, in our DFT code (162 atoms): 102 s on one H200.", "single points in HSE06, with the search for lower states, in our DFT code (162 atoms): 33 s on one H200."]}